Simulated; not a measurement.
{"step": "CH2CHCH* → CHCHCH* + H*", "face": "TiN(100)", "about": "Part of a network of reactions for the thermal atomic layer deposition of TiN on itself. The slab was cut from the crystal at rev-vdW-DF2's lattice (a = 4.230 Å), and is 6.4 Å thick, with its lowest 50% of atoms held and N and Ti outermost. In rev-vdW-DF2 it had the lowest surface energy of 6 endings with the film's own formula, of 6 low-index faces that aren't polar, each in its smallest cell. In rev-vdW-DF2's tests of this slab with Cl, CO and an adatom, a finer k-mesh than the energies' moved an energy of adsorption by up to 0.03 eV (1.4%), a wider cell (where the site was the same) by 0.010 eV (0.5%), and more held layers by 0.12 eV (6.2%), where the percentages are of those energies' mean size. Its low work function can bring the program's warning of density in the vacuum, but 7.5 Å more vacuum moved the energies of NH₃, NH₂ and Br by under 0.001 eV (0.1% of their binding). Vibrations are taken on a rigid slab, so by the reduced mass the stretch of a bond to one of its N, other than H's, can be a quarter or more too low.", "method": "Plane-wave PAW DFT in our DFT code. rev-vdW-DF2 made the structures and vibrations, from starts that learned potentials proposed, and r²SCAN+rVV10, optB88-vdW and RPBE are single points on those structures. optB88-vdW is close kin to rev-vdW-DF2, so their agreement shows little, and RPBE has no dispersion, so it binds large fragments too weakly. A star marks what is adsorbed. Each fragment is alone in its cell on a clean face, where a film that grows is crowded and rough. Energies are electronic, with no zero-point energy unless they say so. The slab is Ti48N48, with its lowest 48 atoms held, in a cell of 1.07 nm² by 22.5 Å, with a dipole correction. Its k-mesh is 2×2 shifted for structures and 3×3 for energies, which are extrapolated from a Gaussian smearing of 0.2 eV. Each energy had a search for lower electronic states. rev-vdW-DF2's also tested for a magnet, and the other methods have spin only where it found one. Wavenumbers are with the slab held still, so by the reduced mass the stretch of a bond to one of its atoms is too low, by up to about half where that atom is much the lighter. Reactants and products are each at their lowest found, and apart, from runs that aren't among those timed here. Atoms count as bonded within 1.22 times the sum of their covalent radii plus 0.1 Å, and hollows of different stacking aren't told apart.", "search": "The learned potential PET-MAD began 18 scans and 40 guesses with the bonds half made, and refined the lowest, which it also tried at 24 other places. Another learned potential climbed from 32 copies of the lowest tops. DFT tried 2 of the lowest paths, and a lower one may exist. Moves between sites and conformers are taken to be faster than the step. One calculator jumped between all these structures, which is the likely cause of any warning on its trajectory's energy.", "known_errors": ["Against 15 barriers of small molecules on Ru, Rh, Ir and NiAl, derived from measurements (three are those of functionals that match molecular beams, one of them RPBE), the mean absolute error was 0.41 eV (46% of the mean size) in rev-vdW-DF2, 0.50 (55%) in r²SCAN+rVV10, 0.35 (39%) in optB88-vdW and 0.16 (18%) in RPBE. On average rev-vdW-DF2 put the 7 from the gas 0.56 eV (77%) too low, the 5 splittings on the surface 0.29 eV (31%) too low and the 3 recombinations 0.28 eV (22%) too high. In rev-vdW-DF2, 29 differences between them of over 0.2 eV (0.87 on average) were 58% off, and 86% had the right sign. So rev-vdW-DF2 missed our pass mark (0.2 eV and 25%, with differences under 50% off and 85% right in sign). RPBE met it. Trends between faces are barely tested. No measured case had a halogen, a precursor or a large ligand, or was on Mo or a silicide.", "A random 162 steps were searched again on PET-MAD alone, about three times as hard and from another seed. In rev-vdW-DF2 its top was over 0.1 eV lower (about 14% of a typical barrier) in 24, and that much higher in 11. Only 10 of the lower ones were converged saddles that lead to the products, and those were at most 0.5 eV lower.", "As a test of the program alone, VASP made r²SCAN+rVV10 single points on the same structures for 1099 steps of smaller fragments without spin. Its barriers differed from our DFT code's by a mean 0.004 eV (0.6% of their mean size), and by at most 0.03."], "outcome": "The top is a saddle that was converged on DFT's forces, with a negative curvature along its mode. DFT relaxations from its two sides gave the structures before and after it. Those could stop at 0.05 eV/Å, so either may be a shelf and no true minimum.", "top_above_the_reactants_eV": {"rev-vdW-DF2": 1.29, "r²SCAN+rVV10": 1.56, "optB88-vdW": 1.53, "RPBE": 1.72, "range": "0.43 eV, 28% of their mean size (0.27 eV without RPBE)"}, "reaction_energy_eV": {"rev-vdW-DF2": 1.02, "r²SCAN+rVV10": 0.96, "optB88-vdW": 0.94, "RPBE": 1.05, "range": "0.11 eV, 11% of their mean size (0.08 eV without RPBE)", "signs": "agree"}, "rates": {"about": "By transition-state theory, at kT/h over the highest in free energy of the top and the two sides, with no tunnelling, diffusion or count of equivalent paths. Where two fragments meet, a constant is per site, and is to be multiplied by both coverages. The adsorbate's atoms vibrate harmonically on a rigid slab, with imaginary modes and those under 50 cm⁻¹ raised to that, which understates the entropy of what is loosely bound.", "°C": [200, 300, 400], "forward": {"rev-vdW-DF2_zero_point_change_to_the_top_eV": -0.07, "rev-vdW-DF2_prefactor_over_the_top_at_300_°C_per_s": "3.4e+11", "log10_rate_constant_per_s": {"rev-vdW-DF2": [-1.5, 0.8, 2.3], "r²SCAN+rVV10": [-4.4, -1.6, 0.3], "optB88-vdW": [-4.0, -1.3, 0.6], "RPBE": [-6.1, -3.0, -0.9], "range": [4.6, 3.8, 3.2], "range_without_RPBE": [2.9, 2.4, 2.0]}}, "backward": {"rev-vdW-DF2_zero_point_change_to_the_top_eV": 0.06, "rev-vdW-DF2_prefactor_over_the_top_at_300_°C_per_s": "1.1e+12", "log10_rate_constant_per_s": {"rev-vdW-DF2": [8.6, 9.2, 9.6], "r²SCAN+rVV10": [5.1, 6.3, 7.1], "optB88-vdW": [5.2, 6.4, 7.2], "RPBE": [4.3, 5.6, 6.5], "range": [4.3, 3.6, 3.1], "range_without_RPBE": [3.5, 2.9, 2.5]}}}, "in_rev-vdW-DF2": {"apart": {"CH2CHCH*": "C to 1 Ti (×2)", "CHCHCH*": "C to 1 Ti (×2)", "H*": "H to 1 Ti"}, "along_the_path": {"before": {"eV_against_the_top_on_the_structures_mesh": -0.95, "parting_C5–H6_Å": 1.1, "bonded": "C to 1 N and 2 Ti; H to 1 Ti"}, "top": {"eV_against_the_top_on_the_structures_mesh": 0.0, "parting_C5–H6_Å": 1.51, "bonded": "C to 1 N and 2 Ti; C to 1 Ti; H to 1 N and 1 Ti"}, "after": {"eV_against_the_top_on_the_structures_mesh": -0.13, "parting_C5–H6_Å": 2.02, "bonded": "C to 1 N and 2 Ti; C to 1 Ti; H to 1 N"}}, "at_the_top": {"bonds_to_the_slab_Å": {"C1–N(s)": [1.44], "C1–Ti(s)": [2.27, 2.56], "C5–Ti(s)": [2.18], "H6–N(s)": [1.24], "H6–Ti(s)": [1.98]}, "own_bonds_Å": {"C1–H2": 1.12, "C1–C3": 1.44, "C3–H4": 1.1, "C3–C5": 1.38, "C5–H7": 1.1}, "bader_charge_e": -0.24, "bader_charges_e": {"C1": 0.03, "H2": -0.06, "C3": -0.06, "H4": 0.01, "C5": -0.47, "H6": 0.32, "H7": -0.01}, "work_function_eV": {"clean": 3.17, "with_it": 3.4}, "d_band_centre_of_the_bonded_atoms_when_clean_eV": 0.79, "largest_move_of_a_slab_atom_Å": 0.24, "wavenumbers_cm-1": "1162i 189 197 318 378 463 583 602 688 771 909 1006 1083 1120 1236 1359 1403 1473 2721 2981 3024", "structure_Å": "C1 0.00 0.00 1.42; H2 -1.04 -0.14 1.81; C3 0.98 0.24 2.45; H4 0.66 0.04 3.48; C5 2.25 0.62 2.09; H6 2.59 -0.47 1.10; H7 2.99 0.76 2.89; Ti(s) -2.01 0.16 -0.16; Ti(s) 0.51 -1.61 -0.09; N(s) 0.17 0.58 0.11; Ti(s) 2.37 1.14 -0.02; N(s) 2.67 -1.12 0.04"}}, "run_times": ["a search for a fragment's poses with the learned potential PET-MAD (103 atoms): 609 s on 16 vCPUs (Intel Xeon).", "a search for a step's saddles with the learned potential PET-MAD (103 atoms): 1,077 s on 16 vCPUs (Intel Xeon).", "rev-vdW-DF2 search for a saddle and its ends in our DFT code, with the learned potential PET-MAD choosing the steps (103 atoms): 780 s on 16 vCPUs (Intel Xeon).", "rev-vdW-DF2 relaxation of a slab in our DFT code (96 atoms): 72 s on 16 vCPUs (Intel Xeon).", "rev-vdW-DF2 single point on a slab in our DFT code, with a search for lower electronic states, 3 runs (96 to 103 atoms): 50 to 664 s each on 16 vCPUs (AMD EPYC, Intel Xeon).", "r²SCAN+rVV10 single point on a slab in our DFT code, with a search for lower electronic states, 2 runs (96 to 103 atoms): 131 to 188 s each on 16 vCPUs (AMD EPYC).", "optB88-vdW single point on a slab in our DFT code, with a search for lower electronic states, 2 runs (96 to 103 atoms): 54 to 105 s each on 16 vCPUs (AMD EPYC, Intel Xeon).", "RPBE single point on a slab in our DFT code, with a search for lower electronic states, 2 runs (96 to 103 atoms): 47 to 73 s each on 16 vCPUs (Intel Xeon).", "searches for saddles and their ends with a learned potential, and not DFT (103 atoms): 16 s on one shared H100.", "rev-vdW-DF2 force constants of an adsorbate by finite differences in our DFT code, 2 runs (103 atoms): 271 to 337 s each on 16 vCPUs (AMD EPYC)."]}